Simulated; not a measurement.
{"formula": "Ba8Pt3Cu", "space_group": "R-3m", "property": "plasma frequency and Fermi velocity", "method": {"name": "r²SCAN+rVV10", "program": "The DFT code and BoltzTraP2 26.3.1", "known_error": "In our tests on 28 metals, its plasma frequencies missed the measured ones by 13% in the median and were mostly too high, most of all in the magnets Fe and FeSn, at 1.7 and 2.6 times the measured."}, "notes": ["BoltzTraP2 interpolated the bands from 781 irreducible k-points. The sums over the Fermi surface are at 300 K, without spin–orbit coupling. The plasma frequency is Drude's, unscreened. All electrons are taken to have one mean free path λ, which isn't calculated. Correlations that make electrons heavier are left out."], "caution": "The crystal's structure or ground state is in some doubt; see the notes after the results.", "structure": {"cell": {"a": 9.143, "c": 22.381}, "sites": [["Ba", "6c", 0, 0, 0.2425], ["Ba", "18h", 0.1621, 0.8379, 0.0911], ["Pt", "9d", 0.5, 0, 0.5], ["Cu", "3b", 0, 0, 0.5]], "relaxed_in": "r²SCAN+rVV10", "starting_structure": "a calculated one from the Alexandria database"}, "values": {"plasma_frequency_eV": 2.47, "rms_fermi_velocity_1e5_m_per_s": 4.1, "resistivity_times_mean_free_path_1e-16_ohm_m2": 34.7, "lowest_plasma_frequency_eV": 2.3, "highest_plasma_frequency_eV": 2.78, "resistivity_times_mean_free_path_along_best_axis_1e-16_ohm_m2": 27.4, "resistivity_times_mean_free_path_along_worst_axis_1e-16_ohm_m2": 40.0}, "ground_state": {"method": "r²SCAN+rVV10", "program": "dft", "energy_above_hull_meV_per_atom": 40, "magnetic_order": "none", "kind_of_order_is_decided_in_this_method": false}, "notes_on_the_results": {"notes": ["The plasma frequency is 2.30 eV in the ab plane and 2.78 along c, with a root mean square of 2.47. On their own k-mesh, these sums have 0.63 states per eV and atom at the Fermi level.", "The resistivity times λ is 40.0 × 10⁻¹⁶ Ω m² in the ab plane and 27.4 along c, with a harmonic mean of 34.7.", "The remaining notes are on the crystal's structure and ground state.", "The magnetic order is undecided, since the lowest states are too close to rank with confidence."]}, "run_times": {"this_property": ["r²SCAN+rVV10 single point with band energies, 9 runs (12 atoms, 108 k-points): from 9 s (bands at 19 k-points) to 62 s (bands at 781 k-points) on 16 vCPUs (AMD EPYC), summing to 5.1 min.", "BoltzTraP2, band interpolation and Boltzmann transport, 5 runs (12 atoms, 7 bands): from 3 s (49 irreducible k-points) to 8 s (781 irreducible k-points) on 4 vCPUs (Intel Xeon), summing to 23 s.", "Together these used 84 vCPU-minutes."]}}